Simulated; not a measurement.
{"formula": "LaCuSi3", "space_group": "Cmmm", "property": "optical response and colour of a metal", "method": {"name": "r²SCAN", "program": "dft", "known_error": "In our tests on 21 metals, its reflectance near 633 nm missed the measured one by 4 percentage points in the median, but by 19 to 28 in copper, TiN and AuAl₂, and in an earlier test by 38 in VN."}, "notes": ["The spectrum is that of independent particles, without local fields or spin–orbit coupling. The free electrons' damping isn't calculated, but taken as 0.1 eV. The transitions between bands are smeared by 0.1 eV, and their lifetimes, which would smooth peaks and dips, are left out.", "A reflectance is a flat surface's at normal incidence, and the colour is that of its mirror reflection in daylight. They and ε are means over polarisations. The film is free-standing and has that mean ε, and the sunlight is AM1.5G. The sphere is far smaller than the wavelength, and a value for a range is a mean over photon energy.", "r²SCAN puts the filled d bands of Cu too high, so any transitions from them begin too low, in a true metal by some tenths of an eV. r²SCAN misplaces the f levels of La, so the transitions from or to them are unreliable.", "The lowest plasmon is taken as the first energy at which ε₁ rises through zero with an ε₂ under 2, or under 5 if that zero is sharp. The strongest peak of energy loss can lie far higher. Over 8 eV ε₁ often grazes zero, so the plasmon can be many eV wide, and another zero could have counted. Its energy hasn't been tested against measurement."], "structure": {"cell": {"a": 4.097, "b": 21.373, "c": 4.225}, "sites": [["La", "4i", 0, 0.1665, 0], ["Cu", "4j", 0, 0.3918, 0.5], ["Si", "4i", 0, 0.4455, 0], ["Si", "4j", 0, 0.0543, 0.5], ["Si", "4j", 0, 0.2797, 0.5]], "relaxed_in": "r²SCAN", "starting_structure": "a calculated one from the Alexandria database"}, "values": {"unscreened_plasma_energy_of_free_electrons_eV": 3.94, "least_unscreened_plasma_energy_over_polarisations_eV": 2.23, "polarisation_of_plasmon_and_onset": "along c", "lowest_plasmon_eV": 15.17, "interband_onset_eV": null, "reflectance_percent": {"450 nm": 53, "550 nm": 55, "633 nm": 57, "650 nm": 58}, "permittivity_at_633_nm": {"ε1": -2.4, "ε2": 18}, "interband_ε2": {"0.5 eV": 77, "0.75 eV": 50, "1 eV": 33, "1.25 eV": 25, "1.5 eV": 24, "2 eV": 18, "3 eV": 14, "5 eV": 9.9}, "plasmonic_quality_−ε1/ε2_at_633_nm": 0.13, "colour_CIELAB": {"L*": 79, "a*": 1, "b*": 2, "C*": 2}, "sunlight_absorbed_by_an_opaque_piece_percent": 41, "daylight_through_a_10_nm_film_percent": 26, "width_of_hyperbolic_range_eV": 0.0, "absorption_of_a_small_sphere_in_water_um2_per_um3": {"400 to 700 nm": 15, "700 to 1350 nm": 4.9}, "mean_interband_ε2_from_800_to_2500_nm": 38}, "ground_state": {"method": "r²SCAN", "program": "dft", "energy_above_hull_meV_per_atom": 82, "magnetic_order": "none"}, "notes_on_the_results": {"notes": ["The free electrons' plasma energy is 3.94 eV (4.5 along a, 2.2 along b and 4.6 along c). The plasmon is given for light polarised along c, where the crystal conducts best. That polarisation's ε₁ first rises through zero at 3.68 eV, but with an ε₂ of 10 that is too damped to count as a plasmon. The lowest zero that is sharp, or has little loss, is the plasmon at 15.17 eV.", "For light polarised along c, the ε₂ of the transitions between bands is already over 1 at 0.3 eV, the lowest energy that is looked at, so no onset is given. A clear window, in which it stays under 1 just above the plasmon, is looked for only where the plasmon lies under 5 eV.", "At 633 nm, by axis, ε is −8.5 + 18i along a, 10 + 16i along b and −9.2 + 21i along c. Depending on the polarisation, it reflects 63% along a, 44% along b and 64% along c, a contrast of 20 points.", "The absorption of a small sphere of it in water has no strong, clear peak between 0.5 and 5 eV, but rises to 57 μm² per μm³ by 5 eV. The sphere's plasmon needs ε₁ near −3.5 and a small ε₂.", "From 0.85 eV to 3.96 eV, ε₁ is negative for one polarisation and positive for another. But to count as hyperbolic it has to be larger in size than ε₂ in both, and no such range is 0.05 eV wide. Within that stretch it comes nearest at 2.32 eV, where ε is −3.4 + 17i along a, 11 + 16i along b and −8.8 + 15i along c."]}, "run_times": {"this_property": ["r²SCAN single point with independent-particle optics (10 atoms, 432 k-points, 123 bands, k·p interpolation between the k-points): 2.6 min on 4 vCPUs (AMD EPYC)."]}}